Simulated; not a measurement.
{"formula": "NdFeO3", "space_group": "Pnma", "property": "band gap and magnetic moments under pressure", "method": {"name": "r²SCAN+U (U = 2.5 eV on Fe), from cells of slightly less and more volume with the shape and atoms relaxed, at 0 K", "program": "our DFT code", "known_error": "In our tests of r²SCAN on nine mostly stiff crystals without moments, the gap's dE/d ln V was on average 1.0 eV from the measured one and its dE/dP 7 meV per GPa, though a soft crystal's error per GPa can be many times that, and those tests say nothing of a magnet's slopes; none of those tests used our PAW files with 4f in the core."}, "notes": ["With 4f held in the core, the band edges are those of the other electrons, and the real crystal may have a 4f level between them.", "The remaining notes are on the crystal's structure and ground state.", "Nd is calculated as trivalent, with its 4f electrons held in the core, so their moment and levels are left out. Its PAW file is pslibrary's, regenerated with an added f projector that was set by agreement with VASP.", "In our tests on oxides, the gap in r²SCAN with a U missed measured ones by 0.5 eV on average, and was about as often too wide as too narrow.", "r²SCAN+U can choose the wrong magnetic order, or give one to a crystal that really has none."], "caution": "Some of these results are doubtful; see the notes after them.", "values": {"gap_slope_with_pressure_meV_per_GPa": 0.3, "gap_slope_with_log_volume_eV": -0.05, "least_direct_gap_slope_with_log_volume_eV": -0.05, "log_moment_slope_with_log_volume": 0.12, "hydrostatic_bulk_modulus_GPa": 184}, "structure": {"cell": {"a": 5.62, "b": 7.786, "c": 5.458}, "sites": [["Nd", "4c", 0.0526, 0.25, 0.4872], ["Fe", "4a", 0, 0, 0], ["O", "4c", 0.4758, 0.25, 0.5879], ["O", "8d", 0.2065, 0.5468, 0.7064]], "relaxed_in": "r²SCAN+U (U = 2.5 eV on Fe)", "starting_structure": "a measured one from the Crystallography Open Database"}, "ground_state": {"method": "r²SCAN+U", "program": "our DFT code", "energy_above_hull_meV_per_atom": 0, "band_gap_eV": 2.69, "magnetic_order_without_4f_moments": "antiferromagnetic"}, "notes_on_the_results": {"notes": ["With 2% less and more volume (steps of 0.02 in ln V), and the shape and atoms relaxed, in the same magnetic order, the pressure changes by +3.83 and −3.52 GPa, which is a bulk modulus of 184 GPa. Each 1% of volume changes a by 0.41%, b by 0.33% and c by 0.27%.", "The r²SCAN+U gap changes by −3 meV when squeezed and by −5 meV when stretched, so dE/d ln V is −0.05 eV and dE/dP is 0.3 meV per GPa. The two sides differ, so that slope is rough.", "The gap stays direct, so the least direct gap has nearly the same slope.", "The integral of the spin density's size, which is 0.88 μB per atom, changes by −0.24% when squeezed and by +0.23% when stretched, so d ln m/d ln V is 0.12.", "A slope of under 1 eV in the volume is within the method's error, so even its sign is unsure."]}, "run_times": {"this_property": ["Our DFT code, r²SCAN+U relaxation in a fixed cell, 6 runs (20 atoms, 180 k-points, spin-polarised): from 35 s (2 steps) to 54 s (4 steps) on 16 vCPUs, summing to 4.4 min.", "Our DFT code, r²SCAN+U single point with band energies, 3 runs (20 atoms, 180 k-points, spin-polarised): from 20 s (bands at 47 k-points) to 34 s (bands at 79 k-points) on 16 vCPUs, summing to 82 s.", "Together these used 93 vCPU-minutes."]}}